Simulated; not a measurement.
{"material": "amorphous Zr₀.₇B₀.₃O₁.₃₅N₀.₃₄ on 4H-SiC", "family": "amorphous insulators on GaN and silicon carbide", "design": {"channel": "4H-SiC", "host": "Zr", "guest": "B", "share": 0.3, "nitrogen": 0.2}, "what": "one cell of amorphous Zr₀.₇B₀.₃O₁.₃₅N₀.₃₄", "formula": "Zr28B12N14O53", "method": "Quenched from the melt with the learned potential PET-MAD, which also gave the vibrations, and relaxed with its cell in r²SCAN (our DFT code). The gap with vibrations is from one snapshot, so its difference from the gap at rest is noisy. A gap is at Γ. It passes over one filled level for every 20 anions, and up to as many empty ones that are spread over fewer than ten atoms. The optical permittivity is from r²SCAN in VASP.", "check_against_measurements": {"summary": "Barriers for holes were compared with 18 photoemission values from three groups, mostly of simple oxides on GaN. A change of insulator within one group's values was 0.63 eV off, against 1.03 eV for predicting no change, but among the metal oxides alone it was hardly better than predicting no change. Barriers for electrons failed the same check (1.6 eV off, no better than no change), and oxynitrides, the interface's own dipole and the other properties are unchecked.", "properties": {"barrier for holes": {"bar": "missed, with an error in a change of 0.63 eV, where 0.5 was allowed and predicting no change gives 1.03", "least_change_taken_as_resolved": "0.65 eV"}}, "failed": {"barrier for electrons": "an error in a change of 1.63 eV, against a bar of 0.50 and 1.60 for predicting no change"}}, "known_limit": "Against 12 measured cases on GaN and SiC, ten of this method's conduction edges were within about 0.8 eV, as often high as low. MgO's was about 3 eV too low, and that of an oxide of Al and Ti 1.5 eV too high. So a change in the barrier for electrons between insulators was no better than predicting none.", "caveats": ["By our own rule, a cell is partly crystallised if its cations' strongest Bragg peak is over half a perfect crystal's. Glassy ones have 0.15 to 0.4 of it, and some lie between.", "The hybrid's gaps of these glasses can miss those of real films by about 2 eV either way. Silica's is 9.9 eV against a measured 8.9 (Afanas'ev and Stesmans, 2000), and MgO's barriers on GaN are 2.3 eV for holes and 0.1 for electrons, against a measured 1.2 and 2.8 (Supardan and colleagues, 2019)."], "quench_ps": 13.8, "partly_crystallised": false, "density_g_cm3": 4.697, "optical_permittivity_zz": 4.751, "gap_ev": {"r2scan": 3.146, "hse06": 4.037, "dielectric_dependent_pbe0": 4.466, "dielectric_dependent_pbe0_with_vibrations": 4.286}, "cations": {"B": {"anions_around": 2.917, "median_bond_angstrom": 1.391}, "Zr": {"anions_around": 6.429, "median_bond_angstrom": 2.166}}, "largest_force_left_ev_angstrom": 0.065, "structure_from_learned_potential": {"lattice_angstrom": [[11.02, 0.0, 0.0], [0.0, 11.02, 0.0], [0.0, 0.0, 11.02]], "sites_fractional": [["Zr", 0.6894, 0.7267, 0.4034], ["B", 0.7948, 0.8667, 0.5946], ["Zr", 0.3663, 0.0928, 0.2856], ["O", 0.2582, 0.8122, 0.5791], ["B", 0.5265, 0.6013, 0.7025], ["O", 0.3371, 0.2452, 0.3834], ["B", 0.6995, 0.3138, 0.7739], ["Zr", 0.2132, 0.7488, 0.0046], ["O", 0.374, 0.9733, 0.8658], ["N", 0.3545, 0.3843, 0.7756], ["O", 0.7009, 0.5966, 0.0798], ["Zr", 0.0809, 0.3862, 0.9417], ["Zr", 0.5614, 0.2707, 0.0496], ["O", 0.9579, 0.3713, 0.2698], ["O", 0.7891, 0.9695, 0.6626], ["O", 0.5904, 0.8161, 0.8473], ["O", 0.5199, 0.817, 0.0881], ["N", 0.3822, 0.3879, 0.542], ["B", 0.3882, 0.3229, 0.6635], ["Zr", 0.7805, 0.2202, 0.5692], ["B", 0.9918, 0.1937, 0.4703], ["Zr", 0.2566, 0.9176, 0.7327], ["O", 0.907, 0.986, 0.8855], ["O", 0.2368, 0.2399, 0.9129], ["Zr", 0.2077, 0.7993, 0.2962], ["N", 0.3901, 0.6329, 0.972], ["O", 0.752, 0.5688, 0.5178], ["B", 0.3319, 0.3201, 0.8885], ["Zr", 0.4198, 0.8837, 0.4821], ["O", 0.5216, 0.2157, 0.2338], ["O", 0.9276, 0.573, 0.2177], ["Zr", 0.7576, 0.87, 0.8351], ["N", 0.548, 0.4446, 0.1445], ["N", 0.3028, 0.8526, 0.134], ["O", 0.9241, 0.4704, 0.976], ["O", 0.8563, 0.0218, 0.2287], ["Zr", 0.9874, 0.0434, 0.7145], ["O", 0.5783, 0.7951, 0.5063], ["Zr", 0.5632, 0.6874, 0.9677], ["Zr", 0.3182, 0.5678, 0.4774], ["O", 0.236, 0.755, 0.819], ["O", 0.3665, 0.7321, 0.3837], ["O", 0.4278, 0.9619, 0.6475], ["N", 0.1594, 0.383, 0.1339], ["Zr", 0.789, 0.5809, 0.7112], ["Zr", 0.2885, 0.0737, 0.9943], ["O", 0.6718, 0.3645, 0.4686], ["O", 0.2798, 0.9615, 0.377], ["N", 0.9768, 0.1666, 0.0409], ["O", 0.5969, 0.5464, 0.3821], ["Zr", 0.3309, 0.5003, 0.1028], ["O", 0.4442, 0.0181, 0.1216], ["O", 0.8293, 0.6804, 0.8616], ["O", 0.1987, 0.5732, 0.6347], ["O", 0.69, 0.3077, 0.8997], ["O", 0.9642, 0.5887, 0.6245], ["O", 0.2304, 0.1323, 0.1633], ["N", 0.6901, 0.8468, 0.2601], ["O", 0.8234, 0.8559, 0.4734], ["O", 0.1488, 0.955, 0.9655], ["Zr", 0.4958, 0.3819, 0.3303], ["O", 0.7708, 0.7649, 0.6613], ["O", 0.9479, 0.3064, 0.5107], ["Zr", 0.2984, 0.5691, 0.8073], ["Zr", 0.0888, 0.7336, 0.579], ["Zr", 0.9552, 0.9769, 0.3751], ["N", 0.1782, 0.5376, 0.9377], ["O", 0.7727, 0.3926, 0.7093], ["O", 0.0381, 0.8618, 0.6929], ["O", 0.6993, 0.1532, 0.0927], ["O", 0.4344, 0.6249, 0.6361], ["O", 0.0731, 0.361, 0.7579], ["B", 0.4257, 0.89, 0.1155], ["Zr", 0.816, 0.1534, 0.933], ["Zr", 0.1176, 0.4939, 0.281], ["Zr", 0.0688, 0.2269, 0.1867], ["O", 0.0594, 0.8371, 0.4298], ["N", 0.7993, 0.8367, 0.0452], ["O", 0.3911, 0.3619, 0.9941], ["O", 0.8755, 0.1876, 0.7596], ["N", 0.1759, 0.3956, 0.4482], ["N", 0.9433, 0.0933, 0.5355], ["O", 0.4185, 0.2028, 0.6711], ["O", 0.0486, 0.1598, 0.3646], ["O", 0.7276, 0.1322, 0.4172], ["Zr", 0.5098, 0.0803, 0.7749], ["B", 0.8791, 0.4569, 0.2282], ["B", 0.6773, 0.4864, 0.4613], ["Zr", 0.8914, 0.6391, 0.0297], ["N", 0.6088, 0.5746, 0.7835], ["O", 0.0277, 0.7613, 0.0313], ["O", 0.6763, 0.0405, 0.8634], ["O", 0.5127, 0.0054, 0.3658], ["N", 0.3469, 0.4848, 0.298], ["O", 0.1943, 0.6402, 0.1731], ["B", 0.2914, 0.3348, 0.46], ["B", 0.6679, 0.4933, 0.1438], ["O", 0.1502, 0.6361, 0.4085], ["O", 0.069, 0.9271, 0.2246], ["B", 0.7395, 0.8389, 0.15], ["Zr", 0.9814, 0.9503, 0.0642], ["Zr", 0.6695, 0.0619, 0.2642], ["Zr", 0.0654, 0.4354, 0.6039], ["O", 0.7601, 0.4287, 0.2039], ["O", 0.4657, 0.1678, 0.9307], ["O", 0.6461, 0.2248, 0.7025], ["O", 0.1616, 0.0708, 0.7202]]}, "structure_after_r2scan": {"lattice_angstrom": [[11.179, 0.103, 0.164], [0.103, 10.762, 0.121], [0.164, 0.121, 10.96]], "sites_fractional": [["Zr", 0.6868, 0.7282, 0.3977], ["B", 0.752, 0.9055, 0.5865], ["Zr", 0.3719, 0.0962, 0.2829], ["O", 0.257, 0.8138, 0.5749], ["B", 0.5218, 0.6129, 0.6926], ["O", 0.3374, 0.2412, 0.3887], ["B", 0.7017, 0.3321, 0.7801], ["Zr", 0.2088, 0.7446, 0.9963], ["O", 0.3803, 0.981, 0.8602], ["N", 0.3644, 0.371, 0.7811], ["O", 0.7098, 0.5899, 0.0682], ["Zr", 0.0962, 0.3698, 0.9418], ["Zr", 0.5605, 0.2735, 0.0454], ["O", 0.9566, 0.3694, 0.2781], ["O", 0.6988, 0.016, 0.6226], ["O", 0.5913, 0.8259, 0.8659], ["O", 0.5141, 0.7955, 0.0989], ["N", 0.3788, 0.3876, 0.5432], ["B", 0.3951, 0.3181, 0.6635], ["Zr", 0.7718, 0.2047, 0.5746], ["B", 0.9843, 0.1816, 0.4814], ["Zr", 0.2634, 0.9213, 0.7318], ["O", 0.9089, 0.9915, 0.8887], ["O", 0.2453, 0.2252, 0.9217], ["Zr", 0.2071, 0.8022, 0.295], ["N", 0.3883, 0.6236, 0.9678], ["O", 0.7571, 0.5714, 0.5078], ["B", 0.3606, 0.2865, 0.8942], ["Zr", 0.4195, 0.8781, 0.4786], ["O", 0.5236, 0.2149, 0.2341], ["O", 0.9252, 0.5741, 0.216], ["Zr", 0.7551, 0.8784, 0.8566], ["N", 0.5552, 0.4457, 0.1397], ["N", 0.2995, 0.8576, 0.1193], ["O", 0.9326, 0.4488, 0.9819], ["O", 0.8593, 0.0112, 0.2159], ["Zr", 0.0052, 0.0536, 0.7245], ["O", 0.5762, 0.7845, 0.5117], ["Zr", 0.5589, 0.6746, 0.9679], ["Zr", 0.3128, 0.5682, 0.4778], ["O", 0.2454, 0.7505, 0.8136], ["O", 0.3677, 0.7296, 0.3773], ["O", 0.43, 0.9529, 0.6435], ["N", 0.1602, 0.3814, 0.1439], ["Zr", 0.7866, 0.5999, 0.7006], ["Zr", 0.2847, 0.0524, 0.0027], ["O", 0.673, 0.3621, 0.4788], ["O", 0.2833, 0.9592, 0.3701], ["N", 0.9874, 0.1707, 0.038], ["O", 0.5988, 0.5453, 0.3829], ["Zr", 0.3298, 0.4964, 0.1074], ["O", 0.4489, 0.012, 0.1163], ["O", 0.836, 0.6779, 0.8547], ["O", 0.1926, 0.5691, 0.6395], ["O", 0.6933, 0.3227, 0.9076], ["O", 0.9627, 0.5945, 0.623], ["O", 0.2324, 0.1305, 0.1697], ["N", 0.6823, 0.85, 0.253], ["O", 0.7958, 0.8774, 0.4686], ["O", 0.1486, 0.9463, 0.9518], ["Zr", 0.4982, 0.382, 0.3339], ["O", 0.7755, 0.8131, 0.6726], ["O", 0.9444, 0.2969, 0.5217], ["Zr", 0.3005, 0.5555, 0.8045], ["Zr", 0.0893, 0.7386, 0.5883], ["Zr", 0.9431, 0.9744, 0.3761], ["N", 0.1766, 0.5345, 0.9394], ["O", 0.7779, 0.4139, 0.7208], ["O", 0.0508, 0.8694, 0.7073], ["O", 0.7037, 0.1587, 0.0944], ["O", 0.4257, 0.6244, 0.6322], ["O", 0.0779, 0.3465, 0.7589], ["B", 0.4258, 0.8811, 0.1139], ["Zr", 0.8232, 0.1683, 0.9383], ["Zr", 0.1103, 0.4949, 0.2839], ["Zr", 0.0691, 0.2216, 0.1925], ["O", 0.0498, 0.839, 0.4373], ["N", 0.8047, 0.8309, 0.0439], ["O", 0.3885, 0.3518, 0.0088], ["O", 0.8713, 0.1903, 0.7583], ["N", 0.1746, 0.3934, 0.4537], ["N", 0.9373, 0.0768, 0.5488], ["O", 0.432, 0.1958, 0.6585], ["O", 0.0378, 0.1496, 0.371], ["O", 0.7489, 0.1366, 0.3999], ["Zr", 0.5233, 0.0744, 0.7595], ["B", 0.8782, 0.456, 0.233], ["B", 0.6793, 0.4853, 0.4617], ["Zr", 0.8984, 0.6239, 0.0191], ["N", 0.6059, 0.596, 0.7713], ["O", 0.026, 0.7546, 0.0282], ["O", 0.682, 0.0519, 0.8741], ["O", 0.515, 0.0054, 0.3677], ["N", 0.3524, 0.4831, 0.3], ["O", 0.1941, 0.6401, 0.1738], ["B", 0.29, 0.3323, 0.4644], ["B", 0.6744, 0.4897, 0.141], ["O", 0.1507, 0.6398, 0.4084], ["O", 0.069, 0.9225, 0.2227], ["B", 0.7384, 0.837, 0.146], ["Zr", 0.977, 0.9429, 0.0658], ["Zr", 0.6729, 0.0638, 0.2634], ["Zr", 0.0591, 0.4296, 0.6065], ["O", 0.7611, 0.4286, 0.2118], ["O", 0.4633, 0.1912, 0.9047], ["O", 0.6452, 0.2462, 0.7126], ["O", 0.1733, 0.0827, 0.7057]]}, "run_times": ["r²SCAN and HSE06 on the channel's crystal in our DFT code (8 atoms): 8 s on 16 vCPUs (Intel Xeon).", "melt, quench and vibrations of the glass with PET-MAD, 6 runs (107 atoms): 848 to 1,834 s each on 4 vCPUs (AMD EPYC, Intel Xeon).", "r²SCAN relaxation of the glass in our DFT code, 6 runs (107 atoms): 286 to 743 s each on 16 vCPUs (Intel Xeon).", "levels of the glass in our DFT code, once with HSE06 and twice with dielectric-dependent PBE0, 6 runs (107 atoms): 267 to 460 s each on 16 vCPUs (Intel Xeon).", "melt and quench of the insulator on the channel with PET-MAD, 10 runs (286 atoms): 586 to 2,228 s each on 16 vCPUs (AMD EPYC, Intel Xeon).", "r²SCAN relaxation of the stack in our DFT code, 10 runs (382 atoms): 258 to 573 s each on 16 vCPUs (Intel Xeon)."]}